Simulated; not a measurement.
{"molecule": "Pt(C2H4)(CO)2", "what": "The cross section and rate for the ionisation of dicarbonyl(ethylene)platinum by electrons, with its polarisability, in the gas", "formula": "C4H4O2Pt", "ligands": {"C2H4": "ethylene", "CO": "carbonyl"}, "about": "Each species is calculated as one molecule in vacuum, in its lowest form found. Molecules are chosen to fill series, and some have never been made.", "series": ["The ions of M(C2H4)(CO)2, in the gas", "The ions of Pt(CO)2L (L neutral), in the gas"], "method": {"structure": "The lowest form found of the neutral, a singlet, from starts that the learned potential OrbMol-v2 proposed. It was relaxed in ωB97X-D3(BJ), in PySCF.", "cross_section": "The binary-encounter-Bethe (BEB) model of Kim and Rudd (Phys. Rev. A 50, 3954), a formula with no fitted constant, on the binding and kinetic energies of Hartree–Fock orbitals from PySCF 2.15.1. Those are in def2-TZVP. The level with the largest share (75%) of the orbital that ωB97X-D3(BJ)'s ion lacks is moved to ωB97M-V's vertical ionisation energy, as is any that lies above that, and the others keep Hartree–Fock's energies, which are often too deep. The rates depend strongly on those levels, so they're rougher than the peak. It's the total over all the ions that a collision gives, but leaves out excitation followed by autoionisation. Orbitals of like energies are listed together. Atoms beyond Ne have that basis uncontracted, and SBKJC core potentials, after Huo and Kim (Chem. Phys. Lett. 319, 576). Ionisation from those cores is left out.", "on_G₀W₀'s_levels": "The same sum, on ωB97X-D3(BJ)'s orbitals in that basis, with their binding energies from PySCF's G₀W₀ (density-fitted, by analytic continuation), and with no level moved. Each estimates a band of the photoelectron spectrum, without spin–orbit coupling, though beyond about 20 eV a real band often breaks up into satellites. Levels that DFT puts deeper than 40 eV only keep DFT's energies, and are marked so. A level's make-up is Löwdin's, in the free atoms' orbitals.", "dipole_and_polarisability": "ωB97M-V without its VV10 term, in PySCF, with all electrons in x2c-TZVPPall and diffuse functions. The polarisability is the electronic part alone, from the dipole in small static fields."}, "checks_against_measurements": ["On 1 measured peak cross section of a transition metal's compound, BEB on Hartree–Fock's levels is off by 0.30 Å² (2.0%), but that is too few to judge. BEB on G₀W₀'s levels is off by 9.7%.", "The rates, and the cross sections away from the peak, aren't checked.", "On 23 measured first photoelectron bands of transition metals' compounds (mostly closed shells), G₀W₀ is off by a mean of 0.25 eV (2.6%) and at most 0.7 eV, which passes the limit of 5% that was set beforehand. Their deeper levels aren't checked.", "On 16 measured polarisabilities (of hydrides, halides, three metallocenes and OsO4), ωB97M-V is off by a mean of 0.31 Å³ (3.6%), which passes the limit of 6% that was set beforehand, as do its trends. It had no case like this one, so this counts as unchecked."], "vertical_ionisation_energy_eV": {"ωB97M-V": 9.13, "PBE0-D3(BJ)": 9.2, "r²SCAN-D4": 9.24, "B2GP-PLYP-D3(BJ)": 9.38, "CCSD(T)": 9.21}, "Hartree–Fock_orbitals_[binding_eV,kinetic_eV,electrons]": [[9.6, 46.5, 2, "moved to the ionisation energy"], [10.0, 41.5, 2], [10.9, 55.3, 2], [11.7, 60.6, 4], [12.5, 45.7, 2], [14.1, 30.0, 2], [16.4, 35.7, 2], [17.4, 30.5, 2], [17.7, 47.8, 2], [17.7, 52.3, 6], [18.5, 52.0, 2], [19.1, 50.1, 2], [22.0, 45.1, 2], [22.2, 58.1, 2], [22.4, 64.8, 2], [28.2, 38.2, 2], [41.4, 77.9, 4], [71.0, 63.7, 6], [120.9, 49.0, 2], [307.9, 436.1, 8], [562.3, 794.4, 4]], "BEB_cross_section_Å²": {"10 eV": 0.112, "12 eV": 0.733, "15 eV": 2.24, "20 eV": 5.02, "30 eV": 9.97, "50 eV": 14.4, "70 eV": 15.7, "100 eV": 15.7, "200 eV": 13.0, "500 eV": 7.95, "1000 eV": 4.89}, "its_peak": {"eV": 84, "Å²": 15.8}, "BEB_rate_coefficient_for_Maxwellian_electrons_m³_per_s": {"kT = 2 eV": {"value": 3.9e-16, "with_the_methods'_highest_and_lowest_ionisation_energies": [3.7e-16, 3.9e-16]}, "kT = 3 eV": {"value": 3e-15, "with_the_methods'_highest_and_lowest_ionisation_energies": [2.9e-15, 3e-15]}, "kT = 5 eV": {"value": 1.9e-14, "with_the_methods'_highest_and_lowest_ionisation_energies": [1.9e-14, 1.9e-14]}, "kT = 10 eV": {"value": 1e-13, "with_the_methods'_highest_and_lowest_ionisation_energies": [1e-13, 1e-13]}}, "on_G₀W₀'s_levels": {"G₀W₀_levels_[binding_eV,kinetic_eV,electrons,make-up]": [[9.2, 46.9, 4, "41% Pt 5d, 36% C 2p"], [9.6, 54.4, 2, "70% Pt 5d"], [9.9, 60.9, 2, "87% Pt 5d"], [10.1, 59.9, 2, "81% Pt 5d"], [11.5, 43.8, 2, "62% C 2p, 28% Pt 5d"], [13.1, 30.6, 2, "48% C 2p, 42% H 1s"], [15.0, 37.0, 2, "56% C 2p, 20% H 1s"], [16.1, 32.6, 2, "56% C 2p, 21% H 1s"], [16.2, 46.8, 2, "48% O 2p, 38% C 2p"], [16.2, 53.4, 8, "54% O 2p, 28% C 2p"], [16.7, 54.8, 2, "39% O 2p, 22% C 2p"], [19.3, 63.1, 4, "38% O 2p, 27% C 2s"], [19.6, 37.6, 2, "35% C 2s, 30% H 1s"], [24.3, 39.0, 2, "62% C 2s, 21% H 1s"], [35.2, 79.1, 4, "57% O 2s"], [63.6, 64.4, 6, "99% Pt 5p", "DFT's"], [109.5, 50.2, 2, "96% Pt 5s", "DFT's"], [281.7, 435.5, 8, "99% C 1s", "DFT's"], [525.5, 793.7, 4, "100% O 1s", "DFT's"]], "BEB_cross_section_Å²": {"10 eV": 0.249, "12 eV": 1.36, "15 eV": 3.24, "20 eV": 6.89, "30 eV": 12.6, "50 eV": 17.3, "70 eV": 18.5, "100 eV": 18.3, "200 eV": 15.0, "500 eV": 9.03, "1000 eV": 5.54}, "its_peak": {"eV": 79, "Å²": 18.6}, "BEB_rate_coefficient_for_Maxwellian_electrons_m³_per_s": {"kT = 2 eV": 6.4e-16, "kT = 3 eV": 4.5e-15, "kT = 5 eV": 2.7e-14, "kT = 10 eV": 1.3e-13}, "agreement": "Its first level, at 9.12 eV, is 1% below ωB97M-V's vertical ionisation energy without its spin–orbit shift. Its peak is 17% above that on Hartree–Fock's levels, and its rate at kT = 3 eV is 50% above theirs."}, "in_ωB97M-V": {"dipole_moment_D": 0.69, "mean_polarisability_Å³": 13.3}, "atoms_in_ωB97X-D3(BJ)_Å": "Pt 0.000 0.000 0.000; C 1.736 -1.201 -0.261; C 1.558 -0.917 1.121; H 1.489 -2.186 -0.643; H 2.504 -0.679 -0.822; H 1.176 -1.687 1.783; H 2.192 -0.180 1.604; C -1.122 0.912 1.290; O -1.777 1.445 2.049; C -0.728 0.278 -1.774; O -1.150 0.438 -2.815", "run_times": ["ωB97X-D3(BJ) relaxations of a neutral species, with its vibrations, and its single points in four functionals and with spin–orbit coupling, and its ions at that structure, its Hartree–Fock orbitals and its dipole in small fields, in PySCF (11 atoms): 896 s on 8 vCPUs (AMD EPYC).", "ωB97X-D3(BJ) single points of a neutral and its cation, with the neutral's Hartree–Fock orbitals and G0W0 levels, in PySCF (11 atoms): 54 s on 8 vCPUs (Intel Xeon)."]}